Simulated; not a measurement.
{"formula": "La2YCuTe5", "space_group": "Cmc2_1", "property": "barrier to an ion's migration", "of": {"ion": "Cu", "charge": 1, "mechanism": "vacancy", "path": "the easiest"}, "method": {"name": "a search for hops in the learned potential PET-MAD, which gave no path to be calculated in r²SCAN+rVV10", "program": "UPET 0.3.1 and ASE 3.30", "known_error": "For vacancies of singly charged cations in eleven crystals in our tests, plain r²SCAN missed measured barriers by 0.1 eV on average, and at worst by 0.3 eV."}, "notes": ["Within one search, any second potential only recalculates the energies, with no atom moved, and its figures aren't given here.", "The values leave out spin–orbit coupling.", "The remaining notes are on the crystal's structure and ground state.", "r²SCAN+rVV10 puts Cu's and Ag's filled d levels too high, so such a compound's gap is typically 0.6 to 1.1 eV too narrow, and can close."], "caution": "Some of these results are doubtful; see the notes after them.", "structure": {"cell": {"a": 4.364, "b": 19.032, "c": 13.041}, "sites": [["La", "4a", 0, 0.1103, 0], ["La", "4a", 0, 0.1226, 0.3766], ["Y", "4a", 0, 0.1909, 0.6762], ["Cu", "4a", 0, 0.4302, 0.2337], ["Te", "4a", 0, 0.0402, 0.6321], ["Te", "4a", 0, 0.289, 0.015], ["Te", "4a", 0, 0.3107, 0.3398], ["Te", "4a", 0, 0.3543, 0.6855], ["Te", "4a", 0, 0.4999, 0.4051]], "relaxed_in": "r²SCAN+rVV10", "starting_structure": "a calculated one from the Alexandria database"}, "values": {"barrier_eV": null}, "ground_state": {"method": "r²SCAN+rVV10", "program": "dft", "energy_above_hull_meV_per_atom": 11, "magnetic_order": "none"}, "notes_on_the_results": {"notes": ["No barrier is given, since in the learned potential PET-MAD the atoms round the vacancy rearrange too far for it to be followed from site to site, which can be a sign that the crystal itself is unstable. That rests on structures that the potential relaxed and DFT didn't.", "The remaining notes are on the crystal's structure and ground state.", "The ground state's band edges weren't searched for again with spin–orbit coupling, so its gap with that may be too wide."]}, "run_times": {"this_property": ["The learned potential PET-MAD, relaxations and nudged elastic bands for a vacancy's hops, unfinished (53 atoms): 60 min on 16 vCPUs (AMD EPYC)."]}}